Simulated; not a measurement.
{"formula": "Cu2CdGeSeS3", "space_group": "Cm", "property": "dielectric response", "method": {"name": "r²SCAN perturbation theory, at 0 K", "program": "dft"}, "notes": ["In our tests on crystals that have gaps under 1.5 eV and no Pb or Bi, the electronic permittivity was up to 40% off.", "Our six compounds of Cu had electronic permittivities 15 to 38% too high.", "The indices and the reflectance, at normal incidence, hold well below the gap and above the vibrations, and the polarisability is by Clausius and Mossotti's relation. A single permittivity is a mean over directions, and the single index and the reflectance follow from the mean electronic permittivity. The principal indices are listed lowest first, and the birefringence is their spread.", "Tensors have x along a and y in the plane of a and b, and a Born tensor is that of the atom at its site's listed position, with a row for each direction of the field. An element's sites are numbered in the structure's order.", "The listed frequencies are harmonic, at Γ and transverse, with each degenerate set given once. Stability away from Γ wasn't calculated.", "The static permittivity is for a cell that keeps its shape, so it leaves out any part from a piezoelectric strain.", "The remaining notes are on the crystal's structure and ground state.", "r²SCAN puts Cu's and Ag's filled d levels too high, so such a compound's gap is typically 0.6 to 1.1 eV too narrow, and can close."], "caution": "Some of these results are doubtful; see the notes after them.", "values": {"static_permittivity": 11.6, "electronic_permittivity": 8.83, "ionic_permittivity": 2.77, "refractive_index": 2.97, "principal_refractive_indices": [2.913, 2.941, 3.06], "birefringence": 0.147, "reflectance_below_the_gap": 0.246, "electronic_polarisability_Å3_per_formula_unit": 28.4, "static_permittivity_tensor": [[11.7, 0, 0.1], [0, 11.7, 0], [0.1, 0, 11.4]], "electronic_permittivity_tensor": [[8.67, 0, 0.12], [0, 8.48, 0], [0.12, 0, 9.34]], "born_charges_e": [{"site": "Cu", "mean": 0.82, "tensor": [[0.82, 0.29, 0.04], [-0.37, 0.91, -0.11], [0.02, -0.13, 0.74]]}, {"site": "Cd", "mean": 2.36, "tensor": [[2.59, 0, -0.04], [0, 2.6, 0], [0, 0, 1.9]]}, {"site": "Ge", "mean": 2.85, "tensor": [[2.71, 0, 0.02], [0, 2.73, 0], [0, 0, 3.12]]}, {"site": "Se", "mean": -1.51, "tensor": [[-2.17, 0, 0], [0, -0.92, 0], [-0.22, 0, -1.45]]}, {"site": "S1", "mean": -1.74, "tensor": [[-2.56, 0, 0.05], [0, -1.02, 0], [0.29, 0, -1.65]]}, {"site": "S2", "mean": -1.8, "tensor": [[-1.1, -0.02, -0.05], [0, -2.6, -0.09], [-0.05, -0.33, -1.7]]}], "infrared_active_frequencies_cm-1": [57, 57, 76, 79, 102, 105, 137, 156, 157, 179, 192, 252, 254, 255, 270, 278, 283, 292, 337, 347, 364], "permittivity_that_each_adds": [0.18, 0.09, 0.05, 0.04, 0.02, 0.04, 0.13, 0.14, 0.15, 0.08, 0.2, 0.06, 0.22, 0.42, 0.0, 0.31, 0.08, 0.01, 0.09, 0.26, 0.21], "other_optical_frequencies_cm-1": [], "highest_polar_longitudinal_frequency_cm-1": 377}, "structure": {"cell": {"a": 7.872, "b": 7.862, "c": 6.581, "beta": 126.17}, "sites": [["Cu", "4b", 0, 0.2353, 0], ["Cd", "2a", 0.4909, 0, 0.4775], ["Ge", "2a", 0.9838, 0, 0.4829], ["Se", "2a", 0.3571, 0, 0.762], ["S", "2a", 0.8914, 0, 0.7488], ["S", "4b", 0.3561, 0.2743, 0.2184]], "relaxed_in": "r²SCAN", "starting_structure": "a calculated one from the Open Quantum Materials Database"}, "ground_state": {"method": "r²SCAN", "program": "dft", "energy_above_hull_meV_per_atom": 14, "magnetic_order": "none"}, "notes_on_the_results": {"notes": ["The k-mesh may be coarse for the vibrations. It wasn't refined further, since a small error in their forces would change the static permittivity by under 4%.", "The least direct gap is only 0.61 eV in r²SCAN, whose gaps are usually too narrow, so the electronic permittivity and the figures that follow from it may be too large. In our tests r²SCAN's ε∞ was 7% above measurement in GaAs, but 29% in Cu₂O, whose band edge has d states.", "Of the 2.77 that the ions add to the mean permittivity, 0.42 comes from the vibration at 255 cm⁻¹ (kinetic energy 84% S), 0.31 from that at 278 cm⁻¹ (76% S and 15% Ge) and 0.26 from that at 347 cm⁻¹ (74% S and 26% Ge). The lowest vibration that adds 0.1 or more is at 57 cm⁻¹ (41% Cu, 37% Cd and 12% S), and adds 0.18. The polar vibrations' mean frequency, weighted by what each adds and taken over inverse squares, is 136 cm⁻¹.", "The lowest optical vibration's kinetic energy is 41% Cu, 37% Cd and 12% S, and the highest one's 72% S and 27% Ge."], "on_the_method": {"known_error": "In our tests against measurements, in r²SCAN, electronic permittivities over 5, in transition metals' compounds, were typically 16% too high (12 crystals), and static ones under 20 in those compounds were 13% off (10, mostly measured at room temperature)."}}, "run_times": {"this_property": ["r²SCAN DFPT Γ-point phonons, permittivity and Born charges with their ground state (8 atoms, 245 k-points, 245-point k-mesh for the density and further k-points of its own for the field's response): 5.5 min on 4 vCPUs (AMD EPYC 9R45)."]}}